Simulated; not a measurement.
{"formula": "Na3Y(CO3)3", "space_group": "Ama2", "property": "surface energy and band edges", "of": {"face": "(0 1 0)", "terminations": ["2 O, with 2 O at 0.30 Å and 2 O at 0.54 Å beneath it as cut", "O, with O at 0.34 Å and NaCO at 1.13 Å beneath it as cut"]}, "method": {"name": "r²SCAN on a slab, with HSE06 for the band edges that are marked so", "program": "dft", "known_error": "In our tests on ten faces, ionisation energies were on average 0.4 eV off in HSE06 and 0.8 in r²SCAN, and up to 1.1 and 1.7 too low (MgO), and seven faces' affinities 0.3 and 0.4 eV off on average, and up to 0.9 and 1.2; the surface energy is untested."}, "notes": ["The band edges are the crystal's own, and leave out the face's states in the gap, which either side may hold.", "The cut breaks 18.8 Na–O (2.27 to 2.59 Å) and 4.3 Y–O (2.37 to 2.47 Å) bonds per nm², for the two new faces together.", "The slab's two sides differ, so its energy and stress are their means, and any pair of numbers is in the order of the terminations.", "The slab is bare and stoichiometric. A learned potential (PET-OMat) chose its cut and starting positions, from which r²SCAN relaxed it, with its middle held. A reconstruction may have been missed.", "The remaining notes are on the crystal's structure and ground state.", "The gap in r²SCAN is typically 20 to 30% too narrow, by our tests."], "structure": {"cell": {"a": 9.85, "b": 10.883, "c": 7.03}, "sites": [["Na", "4a", 0, 0, 0], ["Na", "4b", 0.25, 0.0189, 0.3154], ["Na", "4b", 0.25, 0.2967, 0.4292], ["Y", "4b", 0.25, 0.2281, 0.9279], ["C", "4b", 0.25, 0.0129, 0.7019], ["C", "8c", 0.0016, 0.293, 0.7553], ["O", "4b", 0.25, 0.0116, 0.888], ["O", "4b", 0.25, 0.1183, 0.6208], ["O", "4b", 0.25, 0.4126, 0.1079], ["O", "8c", 0.0135, 0.191, 0.8434], ["O", "8c", 0.1099, 0.3586, 0.732], ["O", "8c", 0.1139, 0.1686, 0.1957]], "relaxed_in": "r²SCAN", "starting_structure": "a measured one from the Crystallography Open Database", "slab": {"atoms": 96, "thickness_A": 16.3, "surface_cell": {"a": 7.03, "b": 9.85, "gamma": 90.0}}}, "values": {"mean_surface_energy_J_per_m2": 0.63, "ionisation_energy_eV": [7.27, 6.42], "electron_affinity_eV": [1.56, 0.71], "ionisation_energy_hse06_eV": [8.17, 7.32], "electron_affinity_hse06_eV": [1.25, 0.4], "filled_surface_states_above_valence_top_eV": 0.76, "empty_surface_states_below_conduction_bottom_eV": 0.84, "mean_tensile_surface_stress_averaged_over_directions_N_per_m": 0.6, "outer_atoms_move_out_from_slab_middle_A": [{"O": -0.13}, {"O": -0.11}]}, "ground_state": {"method": "r²SCAN", "program": "dft", "energy_above_hull_meV_per_atom": 0, "magnetic_order": "none"}, "run_times": {"this_property": ["The learned potential PET-OMat, first guess at the structure, which DFT may not use (32 atoms): 13 s on 4 vCPUs (AMD EPYC).", "The learned potential PET-OMat, screening and relaxations of candidate slabs, 5 runs (at most 128 atoms): from 2.8 min (1 face) to 14 min (12 faces) on 16 vCPUs, summing to 32 min.", "r²SCAN single point, 10 runs: from 15 s (64 atoms, 4 k-points, cell with vacuum) to 9.4 min (128 atoms, 45 k-points, cell with vacuum) on 16 vCPUs (Intel Xeon), summing to 29 min.", "r²SCAN single point, 5 runs (32 atoms): from 29 s (45 k-points) to 53 s (56 k-points) on 4 vCPUs (Intel Xeon), summing to 3.2 min.", "r²SCAN relaxation in a fixed cell, 2 runs (6 k-points, cell with vacuum, 6 steps): 49 s (64 atoms) and 85 s (96 atoms) on 16 vCPUs (Intel Xeon).", "r²SCAN single point with band energies (96 atoms, 9 k-points, bands at 14 k-points, cell with vacuum): 1.8 min on 16 vCPUs (Intel Xeon).", "r²SCAN single point with band energies, 2 runs (32 atoms, bands at 1 k-point): 16 s (18 k-points) and 17 s (24 k-points) on 4 vCPUs (Intel Xeon).", "HSE06 single point with band energies (32 atoms, 18 k-points, bands at 4 k-points): 47 s on 16 vCPUs (Intel Xeon).", "HSE06 single point (64 atoms, 4 k-points, cell with vacuum): 81 s on 16 vCPUs (Intel Xeon).", "Together these used 18 vCPU-hours.", "These runs were for 5 cuts of its faces together."]}}